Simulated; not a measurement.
{"formula": "InF3", "space_group": "R-3c", "property": "relaxed structure and ground state", "method": {"name": "vdW-DF2", "program": "VASP 6.6.1", "in_general": "The crystal is relaxed with density functional theory in VASP, a plane-wave PAW code, using vdW-DF2, a nonlocal van der Waals functional, with spin. DFT starts from a learned potential's guess (PET-MAD or PET-OMat) where that lies near the starting structure, and from the starting structure too where the guess goes far. A few collinear magnetic orders are tried wherever a moment survives, and the relaxation keeps the starting symmetry unless such an order lowers it. All this is at 0 K, for perfectly ordered crystals, without zero-point energy, spin–orbit coupling or a Hubbard U. VASP gives the energies, forces and stresses, and our own optimiser moves the atoms and the cell, with the stress corrected for the finite cutoff."}, "values": {"volume_Å3_per_atom": 15.5, "density_g_per_cm3": 4.6, "formation_energy_eV_per_atom": -2.658, "band_gap_eV": 3.73, "least_direct_gap_eV": 3.76, "magnetic_order": "none"}, "structure": {"cell": {"a": 5.357, "c": 14.966}, "sites": [["In", "6b", 0, 0, 0], ["F", "18e", 0.3565, 0, 0.25]], "relaxed_in": "vdW-DF2", "starting_structure": "a measured one from the Crystallography Open Database", "before_relaxation": {"space_group": "R-3c", "cell": {"a": 5.41, "c": 14.377}, "sites": [["In", "6b", 0, 0, 0], ["F", "18e", 0.3916, 0, 0.25]]}}, "measured": ["Measured at an unlisted temperature: a = 5.410 Å and c = 14.377 Å (Hoppe and Kissel, Journal of Fluorine Chemistry 24, 327, 1984; COD 1535574). The relaxed volume is 2.1% larger. In the measured cell, the relaxed fractional coordinates put every atom within 0.19 Å of its measured place."], "notes_on_the_results": {"notes": ["Relaxed InF₃: space group R-3c, 8 atoms in the primitive cell, 15.50 Å³ per atom, 4.60 g/cm³", "Neighbours: In has 6 F at 2.13 Å [InF₆ octahedron]. F has 2 In at 2.13 Å (138° apart). The shortest In–In distance is 3.97 Å.", "DFT ends in this structure both from the starting structure and from a learned potential's guess.", "Formation energy: −2.658 eV per atom, from tetragonal In (space group I4/mmm) and F₂ molecules.", "Magnetism: no moments survive from a start with parallel spins.", "Band gap (vdW-DF2): 3.73 eV, indirect, from the zone-boundary point k = (0, 0.5, 1) to Γ. The least direct gap is 3.76 eV, at Γ. Here k is in the reciprocal axes of the conventional cell."]}, "run_times": {"this_calculation": ["VASP, vdW-DF2 single point, 3 runs (8 atoms): from 29 s (50 k-points, spin-polarised, light settings) to 58 s (196 k-points) on 16 vCPUs, summing to 2.0 min.", "The learned potential PET-OMat, finite-difference Hessian to precondition DFT's relaxation, 2 runs (8 atoms): 11 s each on 4 vCPUs (AMD EPYC).", "VASP, vdW-DF2 relaxation, 2 runs (8 atoms): 59 s (50 k-points, 3 steps) and 1.7 min (3×3×3 k-mesh, 7 steps) on 16 vCPUs.", "VASP, vdW-DF2 single point with band energies (8 atoms, 108 k-points, bands at 81 k-points): 66 s on 16 vCPUs (AMD EPYC).", "Together these used 94 vCPU-minutes."]}}